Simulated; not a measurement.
{"formula": "Ba(IO3)2·H2O", "space_group": "C2/c", "property": "the elastic constants, and the bulk, shear and Young's moduli", "method": {"name": "small strains, starting from the crystal as relaxed in LDA", "program": "our DFT code", "run_in": "LDA", "as_run": ["Our DFT code strained the relaxed crystal, in LDA."], "in_general": "The cell is strained slightly along each independent direction, its atoms are relaxed, and the elastic constants are read from the stresses, in the ground state's own method and magnetic order. The moduli are Hill's means for a dense polycrystal at 0 K. They say how a perfect crystal gives at first, and nothing of when it yields or breaks. Our DFT code, VASP or ABINIT gives the forces and stresses, and our own scripts fit the constants to them. Outside our DFT code they also relax the atoms, and they correct VASP's stress for its cutoff."}, "notes": ["Our DFT code strained the relaxed crystal, in LDA."], "caution": "Some of these results are doubtful; see the notes after them.", "structure": {"cell": {"a": 12.806, "b": 7.702, "c": 8.767, "beta": 131.11}, "sites": [["Ba", "4e", 0, 0.1327, 0.25], ["H", "8f", 0.0348, 0.2747, 0.8704], ["I", "8f", 0.1835, 0.4588, 0.6924], ["O", "4e", 0, 0.7959, 0.25], ["O", "8f", 0.0782, 0.342, 0.0837], ["O", "8f", 0.1476, 0.0581, 0.6382], ["O", "8f", 0.1845, 0.4091, 0.4911]], "relaxed_in": "LDA", "starting_structure": "a measured one from the Crystallography Open Database"}, "values": {"bulk_modulus_in_GPa": null, "shear_modulus_in_GPa": null, "Young's_modulus_in_GPa": null}, "notes_on_the_results": {"notes": ["Stiffness: a strain of about 1% moves atoms by up to 0.35 Å, too far for the stresses to be taken as linear in it, so there are no reliable elastic constants. The crystal is very soft along that motion, or unstable. Atoms of the site O1 move furthest, one of them roughly along [101], under the strain ε₂ = −1%, ε₄ = +1.5% (x along a and y in the plane of a and b).", "A linear fit to the stresses all the same gives, in GPa, C₁₁ = 75.8, C₁₂ = 23.1, C₁₃ = 24.2, C₂₂ = 52.6, C₂₃ = 36.8, C₃₃ = 117, C₄₄ = −0.4, C₅₅ = 14.4, C₆₆ = −10.9, C₁₅ = 0.9, C₂₅ = −7.2, C₃₅ = 1.8, C₄₆ = 16.5 (atoms relaxed under strains of about 1%, x along a and y in the plane of a and b). By those the crystal would be mechanically unstable. These numbers may be far off, and don't count as results."]}, "run_times": {"this_calculation": ["Our DFT code, LDA relaxation in a fixed cell for the elastic constants, 8 runs (24 atoms, 4×4×4 k-mesh): from 10 s (6 steps) to 29 s (9 steps) on 16 vCPUs, summing to 2.2 min."]}}